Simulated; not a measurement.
{"formula": "MgV(CO3)2", "space_group": "R-3", "property": "electronic permittivity and Born charges", "method": {"name": "HSE06 perturbation theory, with the ions held, on the structure from r²SCAN+U (U = 1 eV on V), in its magnetic order and averaged over that order's domains", "program": "dft", "known_error": "In our tests of HSE06 on 15 magnetic insulators, beside four in which it gave no value or didn't finish, the electronic permittivity was typically 6% from the measured one, and no crystal's mean error was much over 10%, except in two compounds of Eu, whose values were 20 and 51% too high."}, "notes": ["The indices and the reflectance, at normal incidence, hold well below the gap and above the vibrations, and the polarisability is by Clausius and Mossotti's relation. A single permittivity is a mean over directions, and the single index and the reflectance follow from the mean electronic permittivity. The principal indices are listed lowest first, and the birefringence is their spread.", "Tensors have x along a and y in the plane of a and b, and a Born tensor is that of the atom at its site's listed position, with a row for each direction of the field.", "The structure's stability wasn't tested in HSE06.", "The remaining notes are on the crystal's structure and ground state.", "In our tests on oxides, the gap in r²SCAN with a U missed measured ones by 0.5 eV on average, and was about as often too wide as too narrow.", "r²SCAN+U can choose the wrong magnetic order, or give one to a crystal that really has none."], "values": {"electronic_permittivity": 2.95, "refractive_index": 1.72, "principal_refractive_indices": [1.578, 1.784, 1.784], "birefringence": 0.206, "reflectance_below_the_gap": 0.07, "electronic_polarisability_Å3_per_formula_unit": 8.98, "electronic_permittivity_tensor": [[3.18, 0, 0], [0, 3.18, 0], [0, 0, 2.49]], "born_charges_e": [{"site": "Mg", "mean": 2.31, "tensor": [[2.33, -0.24, 0], [0.24, 2.33, 0], [0, 0, 2.26]]}, {"site": "V", "mean": 2.11, "tensor": [[2.23, 0.25, 0], [-0.25, 2.23, 0], [0, 0, 1.85]]}, {"site": "C", "mean": 2.38, "tensor": [[3.29, -0.2, 0], [0.2, 3.29, 0], [0, 0, 0.54]]}, {"site": "O", "mean": -1.53, "tensor": [[-1.63, 0.68, 0.23], [0.55, -2.09, 0.05], [0.17, 0.07, -0.87]]}]}, "structure": {"cell": {"a": 4.689, "c": 15.048}, "sites": [["Mg", "3a", 0, 0, 0], ["V", "3b", 0, 0, 0.5], ["C", "6c", 0, 0, 0.2515], ["O", "18f", 0.0085, 0.2782, 0.7487]], "relaxed_in": "r²SCAN+U (U = 1 eV on V)", "starting_structure": "a calculated one from the Open Quantum Materials Database"}, "ground_state": {"method": "r²SCAN+U", "program": "dft", "energy_above_hull_meV_per_atom": 15, "magnetic_order": "antiferromagnetic"}, "run_times": {"this_property": ["HSE06 single point (20 atoms, 24 k-points, spin-polarised): 52 s on 16 vCPUs (Intel Xeon).", "HSE06 DFPT permittivity and Born charges with their ground state (20 atoms, 24 k-points, further k-points of its own for the field's response, spin-polarised): 2.7 min on 16 vCPUs (AMD EPYC).", "Together these used 57 vCPU-minutes."]}}